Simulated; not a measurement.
{"formula": "KAgSO4", "space_group": "P31c", "property": "refractive index and optical absorption", "method": {"name": "r²SCAN by independent particles, moved to HSE06's gap, without excitons, local fields, phonons or spin–orbit coupling", "program": "dft", "known_error": "In our tests on 54 crystals with direct gaps over 1.2 eV, it missed the refractive index measured below the gap by 3% on average, while Abbe numbers were about a quarter too high, and absorption near the edge was often only half the measured."}, "notes": ["The remaining notes are on the crystal's structure and ground state.", "r²SCAN puts Cu's and Ag's filled d levels too high, so such a compound's gap is typically 0.8 to 1.5 eV too narrow, and can close."], "structure": {"cell": {"a": 5.429, "c": 8.871}, "sites": [["K", "2a", 0, 0, 0], ["Ag", "2b", "1/3", "2/3", 0.2355], ["S", "2b", "1/3", "2/3", 0.7977], ["O", "2b", "1/3", "2/3", 0.9639], ["O", "6c", 0.115, 0.3812, 0.7414]], "relaxed_in": "r²SCAN", "starting_structure": "a calculated one, made by putting other elements into a structure from the Materials Project or the Crystallography Open Database and relaxing it with the learned potential PET-OMat"}, "values": {"refractive_index_at_long_wavelengths": 1.6, "electronic_permittivity": 2.56, "refractive_index_at_589_nm": 1.61, "refractive_index_at_589_nm_by_polarisation": {"across c": 1.62, "along c": 1.61}, "birefringence_at_long_wavelengths": 0.011, "birefringence_at_589_nm": 0.012, "abbe_number": 60, "onset_of_direct_absorption_at_1_per_μm_eV": 5.32, "onset_above_band_gap_eV": 0.91, "onset_of_direct_absorption_at_10_per_μm_eV": 6.48, "direct_absorption_at_589_nm_per_μm": 0, "efficiency_of_an_ideal_solar_cell_0.5_μm_thick_by_direct_absorption_percent": 0.0}, "ground_state": {"method": "r²SCAN", "program": "dft", "energy_above_hull_meV_per_atom": 29, "magnetic_order": "none"}, "notes_on_the_results": {"notes": ["Every transition is moved up by 1.33 eV, which makes the least direct gap 4.91 eV, as in HSE06. The band gap in HSE06 is 4.41 eV, and without phonons nothing is absorbed between the two.", "The transition across r²SCAN's least direct gap, at Γ, is weak: its Kane energy 2|p|²/m is 0.02 eV, as a mean over polarisations (0.02 across c and 0.00 along c). That is summed over the 2 transitions within about 0.03 eV of the lowest. The first transition at that point whose mean Kane energy is 1 eV or more lies 2.66 eV higher.", "Direct absorption that is under 1 per μm, but can still matter in a thick piece, begins at the least direct gap of 4.91 eV.", "Some polarisation reaches 1 per μm at 5.27 eV, and at 5.52 eV all of them do, a spread of 0.25 eV. By axis, it is first reached at 5.27 eV across c and 5.52 eV along c.", "Up to 12 eV, the mean ε₂, smoothed by 0.1 eV, has 5 peaks, of which the lowest in energy and the most prominent are 0.48 at 6.4 eV, 2.5 at 9.3 eV, 2.5 at 9.9 eV and 2.9 at 11.6 eV.", "The onsets share the error of HSE06's gap. In our tests on crystals other than halides to which it gave 4 to 6 eV, HSE06 missed 14 measured band gaps by 0.4 eV on average, nearly always too narrow, and 28 edges of absorption by as much, either way."]}, "run_times": {"this_property": ["HSE06 single point (14 atoms, 24 k-points): 21 s on 16 vCPUs (Intel Xeon).", "r²SCAN single point with independent-particle optics (14 atoms, 81 k-points, 105 bands, k·p interpolation between the k-points): 59 s on 4 vCPUs (Intel Xeon).", "r²SCAN single point with independent-particle optics (14 atoms, 81 k-points, 1 k-point for the optics, 27 empty bands): 28 s on 4 vCPUs (Intel Xeon).", "Together these used 11 vCPU-minutes."]}}